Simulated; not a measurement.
{"formula": "NbS2", "space_group": "R-3m", "property": "lattice thermal conductivity", "of": {"temperature_K": 300}, "method": {"name": "harmonic phonons by finite displacements in r²SCAN+rVV10", "program": "Our DFT code for the forces and phonopy 4.13 for the interpolation, with our own scripts for the force constants and sums", "known_error": "In our tests of r²SCAN, 11 of 136 crystals with a measured structure had an imaginary mode, and in 7 crystals whose lowest mode was at 20i to 73i cm⁻¹, VASP's lay within 9 cm⁻¹ of it."}, "notes": ["The electrons are smeared by 0.15 eV, which weakens any anomaly that comes from the Fermi surface.", "In a metal an imaginary mode can depend on the functional: in our test on a compound without moments, one of about 70i cm⁻¹ in r²SCAN was a real 75 in PBEsol.", "The k-points can move a metal's low modes far: in our tests a denser mesh raised one by half in one metal, and made a large imaginary one real in another.", "Wavevectors q are in the reciprocal axes of the conventional cell."], "caution": "Some of these results are doubtful; see the notes after them.", "values": {"conductivity_W_per_m_K": null}, "structure": {"cell": {"a": 3.373, "c": 18.238}, "sites": [["Nb", "3a", 0, 0, 0], ["S", "6c", 0, 0, 0.2495]], "relaxed_in": "r²SCAN+rVV10", "starting_structure": "a calculated one from the Materials Project"}, "ground_state": {"method": "r²SCAN+rVV10", "program": "our DFT code", "energy_above_hull_meV_per_atom": 50, "magnetic_order": "none"}, "notes_on_the_results": {"notes": ["No conductivity was calculated, since the Boltzmann equation needs every phonon to be real.", "The imaginary modes weren't calculated again with more k-points, although too few can make one where the bands are steep.", "There are imaginary modes at 4 of the 8 wavevectors that were calculated. The lowest calculated mode is 92i cm⁻¹ at q = (1/4, 0, 1). It has 88% of its kinetic energy on Nb and 12% on S, and moves the atoms mostly perpendicular to c. Nb moves furthest. So the crystal, as calculated, would distort at 0 K, unless zero-point motion prevents it. Heat can make such a structure stable, which harmonic phonons can't show.", "The remaining notes are on the crystal's structure and ground state.", "The crystal lies 50 meV per atom above another structure of this formula, one from the Materials Project in space group P6_3/mmc."]}, "run_times": {"this_property": ["Our DFT code, r²SCAN+rVV10 single point (3 atoms, 3,136 k-points): 12 s on 4 vCPUs (AMD EPYC).", "Our DFT code, r²SCAN+rVV10 single point, 26 runs: from 13 s (3 atoms, 3,136 k-points) to 45 s (12 atoms, 784 k-points) on 16 vCPUs (AMD EPYC), summing to 12 min.", "phonopy, phonon spectrum and thermal properties from given force constants (3 atoms): 1 s on 4 vCPUs (AMD EPYC).", "phonopy, phonon density of states from given force constants (3 atoms): 1 s on 4 vCPUs (AMD EPYC).", "Together these used 3.3 vCPU-hours."]}}